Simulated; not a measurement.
{"formula": "Ir2Al9", "space_group": "P2_1/c", "property": "lattice thermal conductivity", "of": {"temperature_K": 300}, "method": {"name": "the phonons' Boltzmann equation with three-phonon, four-phonon and isotope scattering but none by electrons, and wave-like tunnelling between branches, on forces from r²SCAN", "program": "The DFT code, phono3py 4.13 and FourPhonon 1.3, with our own scripts for the force constants", "known_error": "In our test on six metals, against the lattice's part in published calculations that have the electrons' scattering, three came within 15% and three were about 2 to 4 times too high, and four carbides and nitrides that we checked for their high values were 4 to 9 times too high."}, "notes": ["The conductivity is a mean over directions, for the perfect lattice as it is at 0 K, whether or not that survives to this temperature.", "The force constants were fitted to the forces in 70 randomly displaced supercells, without the long-range forces of Born charges, which need a gap.", "In r²SCAN the crystal has no gap, or one of under 0.1 eV. Heat that electrons carry, which is most of a good metal's, is left out, and so is their scattering of phonons. In our test, InAs, InSb and black phosphorus, whose calculated gaps are under 0.1 eV, came within 13% of their measured conductivities. Cu, TiC and θ-TaN came within 15% of the lattice's part in published calculations that have that scattering, but W was 4 times as high. Al was about 2 to 3.5 times as high as published even without it. TiN, HfN, TaC and NbC, which were checked for their high values, were 4 to 9 times as high as published lattice parts.", "The strongest bonds set the cubic forces' share, which says little of a loosely held atom.", "The carriers' medians are weighted by the heat that each mode carries, and that of the free path needn't be the product of the other two. These medians follow whichever modes still carry the heat, so more scattering can raise them.", "Branches are counted from the lowest at each wavevector.", "The phonons' mesh has 315 wavevectors, and a listed mode's share of the heat is that of all its equivalent wavevectors together. The modes nearest Γ also stand for the longer waves that the mesh misses, so their shares, and those of the lowest frequencies, depend on the mesh. The four-phonon rates are sampled at random, so the lifetime and share of a mode that is scattered mostly that way can be far off.", "Tunnelling between branches is in the conductivity, and is left out of the shares of the heat and of the medians. Tunnelling isn't calculated again for any figure in grains, with one isotope or without four-phonon scattering.", "The grains' walls are taken to scatter every phonon.", "The heat capacity and the diffusivity too are the vibrations' alone.", "The supercells' electrons are smeared by 0.2 eV, which weakens any anomaly that comes from the Fermi surface.", "Wavevectors q are in the reciprocal axes of the conventional cell.", "The values leave out spin–orbit coupling."], "structure": {"cell": {"a": 6.356, "b": 6.434, "c": 8.709, "beta": 95.09}, "sites": [["Ir", "4e", 0.2637, 0.1232, 0.8312], ["Al", "2a", 0, 0, 0], ["Al", "4e", 0.0984, 0.714, 0.2258], ["Al", "4e", 0.2142, 0.1045, 0.5393], ["Al", "4e", 0.3879, 0.6933, 0.4983], ["Al", "4e", 0.4023, 0.0198, 0.272]], "relaxed_in": "r²SCAN", "starting_structure": "a measured one from the Crystallography Open Database"}, "values": {"conductivity_W_per_m_K": 2.2, "conductivity_by_axis_W_per_m_K": {"a": 2.3, "b": 2.0, "c": 2.2}, "principal_conductivities_W_per_m_K": [2.0, 2.0, 2.5], "isotopically_pure_conductivity_W_per_m_K": 2.2, "conductivity_in_100_nm_grains_W_per_m_K": 1.7, "lattice_thermal_diffusivity_mm2_per_s": 0.95, "isochoric_heat_capacity_MJ_per_m3_K": 2.29, "heat_carriers": {"median_free_path_nm": 25, "median_speed_km_per_s": 3.4, "median_lifetime_ps": 5.7, "percent_of_heat_capacity_that_carries_half_the_heat": 0.42}, "frequency_below_which_heat_is_carried_cm-1": {"50%": 64, "90%": 119}, "percent_of_heat_by_frequency_cm-1": {"0 to 20": 3, "20 to 40": 26, "40 to 60": 18, "60 to 80": 18, "80 to 100": 17, "100 to 120": 7, "120 to 140": 3, "140 to 160": 1, "160 to 180": 1, "over 180": 5}, "percent_of_heat_by_branch": {"1": 16, "2": 27, "3": 14, "4": 17, "5": 4, "6": 3, "7 to 66": 19}, "modes_that_carry_the_most_heat": [{"branch": 1, "at": "q = (1/9, 0, 0)", "equivalent_wavevectors": 2, "frequency_cm-1": 19, "speed_km_per_s": 3.3, "lifetime_ps": 56, "percent_of_heat": 3.5}, {"branch": 2, "at": "q = (0, 1/7, 1/5)", "equivalent_wavevectors": 4, "frequency_cm-1": 39, "speed_km_per_s": 3.5, "lifetime_ps": 22, "percent_of_heat": 3.4}, {"branch": 3, "at": "q = (0, 0, 1/5)", "equivalent_wavevectors": 2, "frequency_cm-1": 46, "speed_km_per_s": 5.8, "lifetime_ps": 12, "percent_of_heat": 3.2}, {"branch": 2, "at": "q = (1/9, 1/7, 0)", "equivalent_wavevectors": 4, "frequency_cm-1": 36, "speed_km_per_s": 3.6, "lifetime_ps": 19, "percent_of_heat": 3.1}, {"branch": 4, "at": "q = (0, 1/7, 1/5)", "equivalent_wavevectors": 4, "frequency_cm-1": 64, "speed_km_per_s": 5.4, "lifetime_ps": 7.8, "percent_of_heat": 3.0}, {"branch": 4, "at": "q = (1/9, 1/7, 0)", "equivalent_wavevectors": 4, "frequency_cm-1": 58, "speed_km_per_s": 5.7, "lifetime_ps": 7.2, "percent_of_heat": 3.0}, {"branch": 2, "at": "q = (1/9, 0, −1/5)", "equivalent_wavevectors": 2, "frequency_cm-1": 35, "speed_km_per_s": 3.6, "lifetime_ps": 31, "percent_of_heat": 2.8}, {"branch": 2, "at": "q = (1/9, 0, 1/5)", "equivalent_wavevectors": 2, "frequency_cm-1": 37, "speed_km_per_s": 3.8, "lifetime_ps": 27, "percent_of_heat": 2.4}], "heat_capacity_weighted_anharmonic_linewidth_percent_of_frequency": 3.7, "cubic_forces_at_classical_thermal_displacements_percent_of_harmonic": 16, "four_phonon_percent_of_heat_carrying_phonons_scattering": 18, "tunnelling_percent_of_conductivity": 14}, "ground_state": {"method": "r²SCAN", "program": "dft", "energy_above_hull_meV_per_atom": 0, "magnetic_order": "none"}, "notes_on_the_results": {"notes": ["The direction of the lowest principal value lies 36° from the normal to a and b.", "The conductivity would be 34% higher without four-phonon scattering, and unchanged in the relaxation-time approximation.", "Our own correction for the longest sound waves, which phono3py's mesh samples poorly, gives 15% of the conductivity.", "A separate calculation of its harmonic spectrum, by frozen waves, found no imaginary mode at its own wavevectors."]}, "run_times": {"this_property": ["Drawing of randomly displaced supercells: 2 s on 4 vCPUs (AMD EPYC).", "r²SCAN single point, 74 runs: from 14 s (66 atoms, 18 k-points) to 1.8 min (110 atoms, 48 k-points) on 16 vCPUs (AMD EPYC), summing to 41 min.", "phono3py and FourPhonon, phonon Boltzmann transport with three-phonon scattering and randomly sampled four-phonon processes, after a fit of force constants to given forces (22 atoms, 315 three-phonon q-points): 7.0 min on 16 vCPUs (AMD EPYC).", "Together these used 13 vCPU-hours."]}}